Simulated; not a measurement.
{"fragment": "CHC", "formula": "C2H", "face": "ZrSi₂(021)", "about": "Part of a network of reactions for the thermal atomic layer deposition of ZrSi2 on itself. The slab was cut from the crystal at rev-vdW-DF2's lattice (a = 3.698, b = 14.789, c = 3.674 Å), and is 8.9 Å thick, with its lowest 56% of atoms held and Si outermost. In rev-vdW-DF2 it had the lowest surface energy, by only 2.8%, of 36 endings of 9 low-index faces that aren't polar, each in its smallest cell, at chemical potentials midway between those of the film's equilibria with its two neighbouring solids. In rev-vdW-DF2's tests of this slab with Cl, CO and an adatom, a finer k-mesh than the energies' moved an energy of adsorption by up to 0.02 eV (1.3%), a wider cell (where the site was the same) by 0.03 eV (2.3%), and more held layers by 0.10 eV (7.1%), where the percentages are of those energies' mean size. By rev-vdW-DF2's static energies this ending would take up more Si even at the film's Si-poor limit, so a lone fragment here binds to a face that would probably be partly covered.", "method": "Plane-wave PAW DFT. rev-vdW-DF2 made the structures and vibrations, from starts that learned potentials proposed, and r²SCAN+rVV10, optB88-vdW and RPBE are single points on those structures. optB88-vdW is close kin to rev-vdW-DF2, so their agreement shows little, and RPBE has no dispersion, so it binds large fragments too weakly. A star marks what is adsorbed. Each fragment is alone in its cell on a clean face, where a film that grows is crowded and rough. Energies are electronic, with no zero-point energy unless they say so. The slab is Zr18Si36, with its lowest 30 atoms held, in a cell of 0.92 nm² by 25 Å, with a dipole correction. Its k-mesh is 2×2 shifted for structures and 3×3 for energies, which are extrapolated from a Gaussian smearing of 0.2 eV. Each energy had a search for lower electronic states. rev-vdW-DF2's also tested for a magnet, and the other methods have spin only where it found one. Free molecules and solids were relaxed in rev-vdW-DF2 too, in cells and meshes of their own, and each method has one cutoff for them and the slab. Atoms count as bonded within 1.22 times the sum of their covalent radii plus 0.1 Å, and hollows of different stacking aren't told apart. Wavenumbers are with the slab held still, so by the reduced mass the stretch of a bond to one of its atoms is too low, by up to about half where that atom is much the lighter.", "search": "The learned potential PET-MAD relaxed 40 starts, which were made by docking it at random sites. It then tried 16 changes to the lowest. Another learned potential relaxed 96 more starts. DFT relaxed 5 of the proposed structures.", "known_errors": ["Against 9 binding energies of H, O and small molecules on Ru, Rh and Ir, derived from measurements, the mean absolute error was 0.33 eV (29% of the mean size) in rev-vdW-DF2, 0.49 (43%) in r²SCAN+rVV10, 0.33 (29%) in optB88-vdW and 0.29 (25%) in RPBE. In rev-vdW-DF2, all of them were too strong. RPBE's error is mostly that of NH₃ and two alkanes, which it binds too weakly or not at all. In rev-vdW-DF2, 7 differences between them of over 0.2 eV (0.61 on average) were 25% off, and 100% had the right sign. So rev-vdW-DF2 missed our pass mark (0.2 eV and 25%, with differences under 50% off and 85% right in sign). Trends between faces are barely tested. No measured case had a halogen, a precursor or a large ligand, or was on Mo or a compound.", "A random 75 early fragments were searched again, about three times as hard and from another seed. In rev-vdW-DF2 that found a state over 0.1 eV lower (3% of a mean formation energy) in 6 of them, by at most 0.8 eV. The larger ones among them had had about 50 to 65 starts on PET-MAD, where later ones have 112."], "formation_energy_eV": {"reaction": "2 CH4(g) → CHC* + 3.5 H2(g)", "rev-vdW-DF2": 2.72, "r²SCAN+rVV10": 3.03, "optB88-vdW": 2.69, "RPBE": 3.42, "range": "0.73 eV, 25% of their mean size (0.34 eV without RPBE)", "signs": "agree"}, "in_rev-vdW-DF2": {"bonded": "C to 1 Si and 2 Zr; C to 1 Si and 1 Zr", "bonds_to_the_slab_Å": {"C1–Si(s)": [1.78], "C1–Zr(s)": [2.36, 2.49], "C2–Si(s)": [1.85], "C2–Zr(s)": [2.56]}, "own_bonds_Å": {"C1–C2": 1.39, "C2–H3": 1.1}, "bader_charge_e": -2.16, "bader_charges_e": {"C1": -1.36, "C2": -0.86, "H3": 0.06}, "work_function_eV": {"clean": 4.95, "with_it": 4.71}, "d_band_centre_of_the_bonded_atoms_when_clean_eV": 1.29, "largest_move_of_a_slab_atom_Å": 0.33, "wavenumbers_cm-1": "250 299 348 488 615 679 1092 1327 2986", "poses_and_their_eV_above_it_on_the_structures_mesh": [["C to 1 Si and 2 Zr; C to 1 Si and 1 Zr", 0.0], ["C to 1 Si and 2 Zr; C to 1 Si and 1 Zr", 0.11], ["C to 2 Si and 2 Zr; C to 1 Si and 1 Zr", 0.2], ["C to 1 Si and 1 Zr; C to 1 Zr", 0.23]], "structure_Å": "C1 0.00 0.00 0.24; C2 1.19 0.01 0.95; H3 1.45 0.67 1.79; Zr(s) 1.55 1.28 -1.24; Zr(s) -0.50 -1.74 -1.28; Si(s) -1.34 1.03 -0.34; Si(s) 2.21 -1.34 0.19"}, "run_times": ["a search for a fragment's poses with the learned potential PET-MAD (57 atoms): 80 s on 16 vCPUs (AMD EPYC).", "relaxations with a learned potential, and not DFT (57 atoms): 7 s on one shared H100.", "rev-vdW-DF2 relaxation of a slab, 6 runs (54 to 57 atoms): 18 to 164 s each on 16 vCPUs (AMD EPYC, Intel Xeon).", "rev-vdW-DF2 single point on a slab, with a search for lower electronic states, 3 runs (54 to 57 atoms): 11 to 351 s each on 16 vCPUs (AMD EPYC, Intel Xeon).", "r²SCAN+rVV10 single point on a slab, with a search for lower electronic states, 2 runs (54 to 57 atoms): 49 to 105 s each on 16 vCPUs (AMD EPYC, Intel Xeon).", "optB88-vdW single point on a slab, with a search for lower electronic states, 2 runs (54 to 57 atoms): 33 to 50 s each on 16 vCPUs (Intel Xeon).", "RPBE single point on a slab, with a search for lower electronic states, 2 runs (54 to 57 atoms): 15 to 16 s each on 16 vCPUs (AMD EPYC).", "rev-vdW-DF2 force constants of an adsorbate by finite differences in the DFT code (57 atoms): 169 s on 16 vCPUs (AMD EPYC)."]}